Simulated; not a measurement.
{"fragment": "SiH2Cl", "formula": "SiH2Cl", "covered_by": "iPr-dad*, 1 in the cell, or 0.6 a nm²", "abbreviations": {"iPr-dad": "1,4-diisopropyl-1,4-diazabutadiene, C8H16N2"}, "face": "NiSi(111)", "about": "Part of a network of reactions for the thermal atomic layer deposition of NiSi on itself. The slab was cut from the crystal at rev-vdW-DF2's lattice (a = 5.156, b = 3.364, c = 5.600 Å), and is 8.2 Å thick, with its lowest 57% of atoms held and Ni and Si outermost. In rev-vdW-DF2 it had the lowest surface energy, by only 1 to 3%, of 39 endings of 9 low-index faces that aren't polar, each in its smallest cell, at chemical potentials midway between those of the film's equilibria with its two neighbouring solids. In rev-vdW-DF2's tests of this slab with Cl, CO and an adatom, a finer k-mesh than the energies' moved an energy of adsorption by up to 0.01 eV (0.8%), a wider cell (where the site was the same) by 0.009 eV (0.7%), and more held layers by 0.03 eV (2.3%), where the percentages are of those energies' mean size.", "method": "Plane-wave PAW DFT in our DFT code. rev-vdW-DF2 made the structures and vibrations, from starts that learned potentials proposed, and r²SCAN+rVV10, optB88-vdW and RPBE are single points on those structures. optB88-vdW is close kin to rev-vdW-DF2, so their agreement shows little. RPBE has no dispersion, so it binds large fragments too weakly, to the slab and to each other. A star marks what is adsorbed. Energies are electronic, with no zero-point energy unless they say so. PET-MAD ran with D3 dispersion. The slab is Ni56Si64, with its lowest 68 atoms held, in a cell of 1.54 nm² by 25 Å, with a dipole correction. Its k-mesh is 2×2 shifted for structures and 3×3 shifted for energies, which are extrapolated from a Gaussian smearing of 0.2 eV. Each energy had a search for lower electronic states. rev-vdW-DF2's also tested for a magnet, and the other methods have spin only where it found one. In a bond or a structure the slab's atoms are marked (s) and the layer's (l), and z is from the slab's highest atom under the layer alone. Atoms count as bonded within 1.22 times the sum of their covalent radii plus 0.1 Å, and hollows of different stacking aren't told apart. Wavenumbers are with the slab held still, so by the reduced mass the stretch of a bond to one of its atoms is too low, by up to about half where that atom is much the lighter. The layer is held still too, so the stretch of a heavy atom's bond to one of its light atoms can be several times too low. The layer's copies are spectators, and whatever the equation names is added to them. Every structure has that same count, which stay whole on the slab but are arranged anew, and its energy is taken against the layer alone, as its own search arranged it, which needn't be the lowest way. What is added can squeeze the spectators into the rest of a small cell, which can cost more than on a wide face at this coverage. Only a metal atom that is added, bare or in a complex, may bond to spectators, and not if one of its ligands is their like. Any other bond to one counts as another species, and so as another step. Whether such a layer would form, or last at a process's temperature, isn't tested here.", "the_layer_alone_in_rev-vdW-DF2": {"copies_by_their_bonds": {"C to 1 Si; N to 1 Si (×2)": 1}}, "known_errors": ["Against 9 binding energies of H, O and small molecules on Ru, Rh and Ir, derived from measurements, the mean absolute error was 0.33 eV (29% of the mean size) in rev-vdW-DF2, 0.49 (43%) in r²SCAN+rVV10, 0.33 (29%) in optB88-vdW and 0.29 (25%) in RPBE. In rev-vdW-DF2, all of them were too strong. RPBE's error is mostly that of NH₃ and two alkanes, which it binds too weakly or not at all. In rev-vdW-DF2, 7 differences between them of over 0.2 eV (0.61 on average) were 25% off, and 100% had the right sign. So rev-vdW-DF2 missed our pass mark (0.2 eV and 25%, with differences under 50% off and 85% right in sign). Trends between faces are barely tested. No measured case had a halogen, a precursor or a large ligand, or was on Mo or a compound.", "That check is of clean faces. Among spectators only two values were checked, water's binding among O on Ru and CO's barrier to burning among O on Rh (with 0.44 of a layer, against the measured 0.5), and the mean absolute error was 0.18 eV (20% of the mean size) in rev-vdW-DF2, 0.33 (37%) in r²SCAN+rVV10, 0.18 (21%) in optB88-vdW and 0.27 (30%) in RPBE. These are too few for a pass.", "A lower arrangement may exist. A fragment that is no step's reactant has seldom had such a start.", "Of 161 random states and tops on covered faces, a search twice as long from another seed found one lower by over 0.1 eV for 29 (18%), by 1.12 eV at most, and only a higher one for 25. It found one for 1 of the 2 that had none.", "In 14 random cases with no spin in the narrower cells, VASP's r²SCAN+rVV10 gave the saddles' heights over their two ends within 0.008 eV of this program's on average (1.0% of their mean size), and 0.04 eV at worst."], "search": "The learned potential PET-MAD relaxed 64 starts, and then 32 changes to the lowest. Some were set aside, as it broke up (2 starts); it bonded to a spectator (1 start). Another learned potential relaxed the lowest again. DFT relaxed 4 of the proposed structures.", "reaction": "SiH4(g) + HCl(g) → SiH2Cl* + 1.5 H2(g)", "its_energy_eV": {"covered": {"rev-vdW-DF2": -1.84, "r²SCAN+rVV10": -1.96, "optB88-vdW": -1.92, "RPBE": -1.21, "range": "0.75 eV, 43% of their mean size (0.12 eV without RPBE)", "signs": "agree"}, "clean": {"rev-vdW-DF2": -1.77, "r²SCAN+rVV10": -1.88, "optB88-vdW": -1.83, "RPBE": -1.18}}, "rise_from_the_clean_face_eV": {"rev-vdW-DF2": -0.08, "r²SCAN+rVV10": -0.08, "optB88-vdW": -0.1, "RPBE": -0.03, "range": "0.07 eV, of values near zero (0.02 eV without RPBE)", "signs": "too near zero to tell"}, "in_rev-vdW-DF2": {"bonded": "Si to 1 Si", "bonded_on_the_clean_face": "Si to 1 Si", "bonds_to_the_slab_Å": {"Si1–Si(s)": [2.34]}, "own_bonds_Å": {"Si1–H2": 1.5, "Si1–H3": 1.5, "Si1–Cl4": 2.1}, "bader_charge_e": -0.19, "bader_charges_e": {"Si1": 1.87, "H2": -0.65, "H3": -0.65, "Cl4": -0.76}, "work_function_eV": {"the_layer_alone": 3.88, "with_it": 4.09}, "wavenumbers_cm-1": "34 41 79 109 289 428 473 654 755 886 2113 2131", "to_the_nearest_spectators_Å": ["Cl4–H(l) 2.88"], "structure_Å": "Si1 0.00 0.00 2.30; H2 0.52 -1.18 3.06; H3 -1.42 0.24 2.70; Cl4 1.10 1.66 2.99; Si(s) 0.33 -0.30 0.00; H(l) 0.02 4.31 3.18"}, "notes": ["Some of the clean face's values are from a cell of another width."], "run_times": ["a search for a fragment's layers with the learned potential PET-MAD (276 atoms): 7,691 s on 16 vCPUs (AMD EPYC).", "anneals by molecular dynamics, and relaxations with a learned potential, and not DFT (146 atoms): 81 s on one shared H100.", "relaxations with a learned potential, and not DFT, 2 runs (146 to 150 atoms): 2 s each on one shared H100.", "rev-vdW-DF2 relaxation of a slab in our DFT code, 8 runs (146 to 150 atoms): 213 to 788 s each on 16 vCPUs (AMD EPYC).", "rev-vdW-DF2 single point on a slab in our DFT code, with a search for lower electronic states, 4 runs (146 to 150 atoms): 151 to 984 s each on 16 vCPUs (AMD EPYC, Intel Xeon).", "a search for a fragment's poses with the learned potential PET-MAD (124 atoms): 229 s on 16 vCPUs (Intel Xeon).", "a search for a fragment's poses among spectators with the learned potential PET-MAD (150 atoms): 520 s on 16 vCPUs (AMD EPYC).", "r²SCAN+rVV10 single point on a slab in our DFT code, with a search for lower electronic states, 2 runs (146 to 150 atoms): 288 to 764 s each on 16 vCPUs (AMD EPYC, Intel Xeon).", "optB88-vdW single point on a slab in our DFT code, with a search for lower electronic states, 2 runs (146 to 150 atoms): 118 to 265 s each on 16 vCPUs (Intel Xeon).", "RPBE single point on a slab in our DFT code, with a search for lower electronic states, 2 runs (146 to 150 atoms): 91 to 93 s each on 16 vCPUs (AMD EPYC).", "rev-vdW-DF2 force constants of an adsorbate by finite differences in our DFT code (150 atoms): 2,265 s on 16 vCPUs (Intel Xeon)."]}